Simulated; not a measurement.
{"formula": "Rb3Sn2(SO4)2Cl3", "space_group": "C2/m", "property": "effective masses", "method": {"name": "r²SCAN without spin–orbit coupling or phonons, as the bare bands' conductivity masses, averaged over each edge's carriers at 300 K", "program": "The DFT code and BoltzTraP2 26.3.1", "known_error": "In our tests against HSE06 with spin–orbit coupling, r²SCAN's mean masses were 8% off for the electrons of 12 semiconductors and 13% off for the holes of nine, which were mostly too light."}, "notes": ["A carrier's mass is the harmonic mean over directions.", "The distance to the next band is the least at one k-point, among the states within 0.1 eV of the edge.", "Spin–orbit coupling on its heavy atoms can change the masses markedly.", "Values are capped at 50 mₑ. A heavier mass is only rough, and the interpolation's noise can make it far too light.", "Coordinates of k are in the reciprocal axes of the conventional cell.", "The remaining notes are on the crystal's structure and ground state.", "The gap in r²SCAN is typically 20 to 30% too narrow, by our tests."], "values": {"electron_mass_mₑ": 1.3, "electron_masses_by_direction_mₑ": {"along b": 0.75, "normal to the ab plane": 1.2, "along a": 9.8}, "electron_density_of_states_mass_mₑ": 1.7, "effective_density_of_conduction_states_at_300_K_per_cm3": 5.3e+19, "conduction_bottom_at": "zone-boundary point k = (1, 0, −0.5)", "distance_to_the_next_conduction_band_eV": 0.5, "hole_mass_mₑ": 1.1, "hole_masses_by_direction_mₑ": {"along b": 0.41, "along c": 2.9, "normal to the bc plane": "over 50"}, "hole_density_of_states_mass_mₑ": 2.5, "effective_density_of_valence_states_at_300_K_per_cm3": 1e+20, "valence_top_at": "zone-boundary point k = (0.5, 0.5, −0.5)", "distance_to_the_next_valence_band_eV": 0.79}, "structure": {"cell": {"a": 21.33, "b": 5.209, "c": 6.977, "beta": 95.84}, "sites": [["Rb", "2a", 0, 0, 0], ["Rb", "4i", 0.2043, 0, 0.2385], ["Sn", "4i", 0.4149, 0, 0.41], ["S", "4i", 0.1734, 0, 0.7362], ["Cl", "2c", 0, 0, 0.5], ["Cl", "4i", 0.4099, 0, 0.7692], ["O", "4i", 0.1239, 0, 0.8659], ["O", "4i", 0.2368, 0, 0.8364], ["O", "8j", 0.1668, 0.2315, 0.6049]], "relaxed_in": "r²SCAN", "starting_structure": "a calculated one from the Open Quantum Materials Database"}, "ground_state": {"method": "r²SCAN", "program": "dft", "energy_above_hull_meV_per_atom": 42, "magnetic_order": "none"}, "notes_on_the_results": {"notes": ["Holes, whose edge lies at the zone-boundary point k = (0.5, 0.5, −0.5): 0.41 mₑ along b, 2.87 along c and 1600 normal to the bc plane, with a harmonic mean of 1.07. Their density-of-states mass, with all bands and valleys, is 2.54 mₑ. At the edge's own wavevector, the next band lies 0.94 eV lower. Among the states within 0.1 eV of the edge, that vertical distance falls to about 0.79 eV."]}, "run_times": {"this_property": ["r²SCAN single point with band energies, 6 runs (18 atoms, 30 k-points): from 11 s (bands at 46 k-points) to 40 s (bands at 259 k-points) on 16 vCPUs (Intel Xeon), summing to 2.6 min.", "r²SCAN single point with band energies (18 atoms, 30 k-points, bands at 1 k-point): 21 s on 4 vCPUs (Intel Xeon).", "BoltzTraP2, band interpolation and Boltzmann transport (18 atoms, 2 bands, 794 irreducible k-points): 18 s on 4 vCPUs (Intel Xeon).", "Together these used 44 vCPU-minutes."]}}